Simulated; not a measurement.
{"formula": "C15H12Cl2O2", "space_group": "P-1", "property": "spin–orbit splittings at the band edges", "method": {"name": "r²SCAN with spin–orbit coupling", "program": "dft", "known_error": "In our tests on 11 semiconductors with no atom heavier than tellurium, r²SCAN's split-off energies were typically 5% under the measured ones (in Carrier and Wei, arXiv:cond-mat/0403409), while its gaps are usually too narrow, and its spin splittings have had only one test against measurement (Sakano et al., arXiv:1205.3005)."}, "notes": ["The bands, and so the gap, were made self-consistent with spin–orbit coupling, with no atom moved.", "The crystal has an inversion, which with time reversal keeps every level twofold, so no band's spins are split.", "Coordinates of k are in the reciprocal axes of the conventional cell.", "The remaining notes are on the crystal's structure and ground state.", "In a crystal of molecules, the gap in r²SCAN+rVV10 was typically 35 to 45% narrower than by G₀W₀ in our tests."], "values": {"r²SCAN_gap_without_the_coupling_eV": 3.89, "r²SCAN_gap_with_the_coupling_eV": 3.89, "valence_top_at": "Γ", "conduction_bottom_at": "near k = (−0.37, 0.29, 0.33)", "valence_spin_splitting_meV": 0, "valence_spin_splitting_coefficient_α_eV_Å": 0, "conduction_spin_splitting_meV": 0, "conduction_spin_splitting_coefficient_α_eV_Å": 0}, "structure": {"cell": {"a": 5.912, "b": 8.713, "c": 13.185, "alpha": 91.31, "beta": 94.14, "gamma": 110.33}, "sites": [["C", "2i", 0.0219, 0.3876, 0.3003], ["C", "2i", 0.0654, 0.679, 0.6095], ["C", "2i", 0.0739, 0.5049, 0.7468], ["C", "2i", 0.0951, 0.1014, 0.6324], ["C", "2i", 0.1666, 0.1606, 0.7425], ["C", "2i", 0.1706, 0.9669, 0.882], ["C", "2i", 0.2496, 0.6404, 0.5682], ["C", "2i", 0.254, 0.4591, 0.7057], ["C", "2i", 0.2632, 0.8594, 0.9311], ["C", "2i", 0.267, 0.0416, 0.7948], ["C", "2i", 0.3406, 0.5311, 0.6159], ["C", "2i", 0.351, 0.337, 0.753], ["C", "2i", 0.4496, 0.1026, 0.196], ["C", "2i", 0.4526, 0.8255, 0.8912], ["C", "2i", 0.4582, 1.0062, 0.7567], ["H", "2i", -0.0126, 0.7601, 0.5716], ["H", "2i", 0.0023, 0.156, 0.7771], ["H", "2i", 0.0215, 0.9931, 0.9123], ["H", "2i", 0.1616, 0.356, 0.2656], ["H", "2i", 0.1719, 0.0374, 0.4586], ["H", "2i", 0.1891, 0.8027, 0.9994], ["H", "2i", 0.3207, 0.6938, 0.4985], ["H", "2i", 0.3054, 0.1326, 0.2275], ["H", "2i", 0.4026, 0.3677, 0.8341], ["H", "2i", 0.4827, 0.4986, 0.5838], ["H", "2i", 0.4662, 0.9392, 0.3117], ["H", "2i", 0.5132, 0.3399, 0.7173], ["O", "2i", 0.1352, 0.9877, 0.3864], ["O", "2i", 0.2412, 0.1295, 0.5672], ["Cl", "2i", 0.0332, 0.5694, 0.1376], ["Cl", "2i", 0.4289, 0.3097, 0.0498]], "relaxed_in": "r²SCAN+rVV10", "starting_structure": "a measured one from the Crystallography Open Database"}, "ground_state": {"method": "r²SCAN+rVV10", "program": "dft", "energy_above_hull_meV_per_atom": 187, "magnetic_order": "none"}, "notes_on_the_results": {"notes": ["Without the coupling, neither edge is a threefold level that lies clear of the other bands, so no split-off energy is given.", "The remaining notes are on the crystal's structure and ground state.", "Its volume ends 7% smaller than in the measured structure from which it began. The calculation leaves out thermal and zero-point expansion."]}, "run_times": {"this_property": ["r²SCAN single point, 2 runs (62 atoms): 17 s (24 k-points) and 19 s (72 k-points) on 16 vCPUs (Intel Xeon).", "r²SCAN single point with band energies, 2 runs (62 atoms, 24 k-points): 23 s (bands at 46 k-points) and 67 s (bands at 53 k-points) on 16 vCPUs (Intel Xeon).", "r²SCAN+SOC single point with band energies (62 atoms, 24 k-points, with a search for the band edges over many further k-points): 44 s on 16 vCPUs (Intel Xeon).", "Together these used 45 vCPU-minutes."]}}